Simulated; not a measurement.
{"formula": "Ti5Sn2P2", "space_group": "Cmce", "property": "Mössbauer parameters", "of": {"nucleus": "119Sn"}, "method": {"name": "r²SCAN", "program": "dft", "known_error": "In our tests its isomer shifts missed 27 measured ones by 0.12 mm/s on average, and its splittings were typically a quarter off, and too large for tin(II)."}, "notes": ["The parameters are for atoms at rest. Velocities are for the γ ray of 23.87 keV. The splitting has the sign of eQVzz, for the excited level's tabulated quadrupole moment Q of −132 mb (Stone, IAEA, INDC(NDS)-0833, 2021).", "The isomer shift is against CaSnO₃ or SnO₂, from the density at the nucleus by a straight line that is fitted to the measured shifts of 27 sites. How well it ranks similar crystals hasn't been tested.", "Spin–orbit coupling is left out, which can move the gradients at and beside Sn. In our tests it moved some heavy elements' by next to nothing, and Bi's in Bi₂Se₃ by over half.", "Where the asymmetry is near 1, the signs and Vzz's axis say little.", "The remaining notes are on the crystal's structure and ground state.", "r²SCAN puts grey tin, the reference for Sn, about 0.1 eV per atom too far below white tin, the metal (against the real difference in Mehl et al., arXiv:2010.07168). So a metal's formation energy can be about 0.1 eV too high for each Sn atom, as our fit to measured intermetallics also finds, with a wide scatter. That changes its energy above the hull only where elemental Sn is a competing phase."], "values": {"sites": {"Sn": {"isomer_shift_mm_per_s": 1.92, "quadrupole_splitting_mm_per_s": -1.72, "Vzz_1e21_V_per_m2": 18.4, "asymmetry": 0.9, "Vzz_axis": "at 89° to its shortest bond (to Ti)"}}}, "structure": {"cell": {"a": 13.455, "b": 6.829, "c": 6.703}, "sites": [["Ti", "4a", 0, 0, 0], ["Ti", "16g", 0.1116, 0.159, 0.3355], ["Sn", "8d", 0.2152, 0, 0], ["P", "8f", 0, 0.1346, 0.6335]], "relaxed_in": "r²SCAN", "starting_structure": "a calculated one from the Alexandria database"}, "ground_state": {"method": "r²SCAN", "program": "dft", "energy_above_hull_meV_per_atom": 55, "magnetic_order": "none"}, "notes_on_the_results": {"notes": ["By Löwdin's projections, Sn's valence shell holds 1.45 s and 3.13 p electrons, of which the p orbital along the axis of Vzz holds 0.92 electrons, and the two across it 1.11 each on average. These counts move charge from anions to cations, so they compare only between sites with like neighbours, and to about 0.03 electron. In our tests an imbalance of under 0.2 electron followed the gradient poorly. In a few test crystals an s electron was worth about +3.6 mm/s of shift, and a p electron −0.4."]}, "run_times": {"this_property": ["r²SCAN single point with electric field gradients, 2 runs (18 atoms): 8 s (288 k-points) and 16 s (640 k-points) on 16 vCPUs (AMD EPYC).", "r²SCAN single point (18 atoms, 288 k-points): 12 s on 16 vCPUs (AMD EPYC).", "Together these used 9.6 vCPU-minutes."]}}